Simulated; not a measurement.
{"formula": "NaLiTeSe3", "space_group": "P2_1/m", "property": "band gap", "method": {"name": "HSE06, without phonons or spin–orbit coupling, but for the values that name the coupling", "program": "dft", "known_error": "In our tests on 150 semiconductors to which it gave 1 to 4 eV, HSE06 missed the measured gap by 0.3 eV on average, and was up to about 1 eV too narrow in ionic ones."}, "notes": ["HSE06's band edges were sought on its k-mesh, at points where the ground state's bands lie at or near their edges, and where its own levels pointed to a narrower gap. So a place that symmetry doesn't fix is usually taken from those bands, and is only rough.", "The change that spin–orbit coupling makes to the gap is from HSE06 made self-consistent with it.", "In our tests on 16 gaps under 4 eV, HSE06 with the coupling was 0.2 eV narrower than measured on average, and it can be 1 eV narrower in an ionic crystal.", "Coordinates of k are in the reciprocal axes of the conventional cell."], "structure": {"cell": {"a": 7.313, "b": 4.045, "c": 10.318, "beta": 102.24}, "sites": [["Na", "2e", 0.1353, 0.25, 0.1699], ["Li", "2e", 0.8724, 0.25, 0.4288], ["Te", "2e", 0.3656, 0.25, 0.822], ["Se", "2e", 0.0144, 0.25, 0.6796], ["Se", "2e", 0.5231, 0.25, 0.3301], ["Se", "2e", 0.7377, 0.25, 0.0077]], "relaxed_in": "r²SCAN+rVV10", "starting_structure": "a calculated one from the Alexandria database"}, "values": {"band_gap_eV": 1.12, "gap_type": "indirect", "valence_top_at": "near k = (0.44, 0.16, 0.06)", "conduction_bottom_at": "zone-boundary point k = (0, 0, 0.5)", "least_direct_gap_eV": 1.31, "least_direct_gap_at": "zone-boundary point k = (0, 0, 0.5)", "band_gap_with_spin_orbit_eV": 1.02, "least_direct_gap_with_spin_orbit_eV": 1.2}, "ground_state": {"method": "r²SCAN+rVV10", "program": "dft", "energy_above_hull_meV_per_atom": 39, "band_gap_eV": 0.86, "band_gap_with_spin_orbit_eV": 0.77, "magnetic_order": "none"}, "run_times": {"this_property": ["HSE06 single point with band energies, 2 runs (12 atoms): 23 s (12 k-points, bands at 2 k-points) and 43 s (48 k-points, bands at 7 k-points) on 16 vCPUs (Intel Xeon).", "HSE06+SOC single point with band energies (12 atoms, 12 k-points, bands at 2 k-points): 2.1 min on 16 vCPUs (Intel Xeon).", "Together these used 51 vCPU-minutes."]}}